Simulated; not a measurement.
{"material": "amorphous Si₀.₈Sc₀.₂O₁.₉ on Si", "family": "amorphous insulators on silicon, germanium and other cubic channels", "design": {"channel": "Si", "host": "Si", "guest": "Sc", "share": 0.2, "nitrogen": 0}, "what": "one cell of amorphous Si₀.₈Sc₀.₂O₁.₉", "formula": "Sc8O76Si32", "method": "Quenched from the melt with the learned potential PET-MAD, which also gave the vibrations, and relaxed with its cell in r²SCAN (our DFT code). The gap with vibrations is from one snapshot, so its difference from the gap at rest is noisy. A gap is at Γ. It passes over one filled level for every 20 anions, and up to as many empty ones that are spread over fewer than ten atoms. The optical permittivity is from r²SCAN in VASP.", "check_against_measurements": {"summary": "This method failed its check, against internal photoemission from one group on 12 channels and photoemission from seven groups on silicon. Between channels, a change in the insulator's conduction edge over the channel's valence edge was 0.68 eV off (root mean square), where 0.5 was allowed and predicting no change gives 0.70. A change of insulator was 0.69 eV off for electrons, against 0.64, and 0.87 for holes, against 0.92. Without silica, both were about twice as far off as predicting no change. Against internal photoemission, the conduction edges of insulators other than silica lay 0.5 eV too low on silicon, on average, and 0.5 eV too high on germanium. Barriers for holes were 0.7 eV too high on average, and Al₂O₃'s and HfO₂'s on silicon 0.9 to 2.3 eV too high. Nine of the alloy channels weren't compared, SiGe among them. The channel's gap, which the barrier for electrons subtracts, is unchecked, as are the density, the permittivity and the bonds.", "properties": {}}, "caveats": ["By our own rule, a cell is partly crystallised if its cations' strongest Bragg peak is over half a perfect crystal's. Glassy ones have 0.15 to 0.4 of it, and some lie between.", "The hybrid's gaps of these glasses can miss those of real films by about 2 eV either way. Silica's is 9.9 eV against a measured 8.9 (Afanas'ev and Stesmans, 2000)."], "quench_ps": 13.8, "partly_crystallised": false, "density_g_cm3": 2.492, "optical_permittivity_zz": 2.421, "gap_ev": {"r2scan": 5.182, "hse06": 6.55, "dielectric_dependent_pbe0": 8.683, "dielectric_dependent_pbe0_with_vibrations": 9.1}, "cations": {"Sc": {"anions_around": 5.375, "median_bond_angstrom": 2.067}, "Si": {"anions_around": 4.0, "median_bond_angstrom": 1.621}}, "largest_force_left_ev_angstrom": 0.043, "structure_from_learned_potential": {"lattice_angstrom": [[11.801, 0.0, 0.0], [0.0, 11.801, 0.0], [0.0, 0.0, 11.801]], "sites_fractional": [["O", 0.4753, 0.7653, 0.3188], ["O", 0.7785, 0.0805, 0.4357], ["O", 0.0538, 0.6108, 0.5307], ["O", 0.5612, 0.3965, 0.8502], ["Si", 0.1064, 0.6856, 0.6329], ["Si", 0.8026, 0.7871, 0.5633], ["Sc", 0.7861, 0.4313, 0.2857], ["Si", 0.9754, 0.2737, 0.0092], ["O", 0.776, 0.0643, 0.9147], ["O", 0.0517, 0.3228, 0.6975], ["O", 0.124, 0.8134, 0.5734], ["Si", 0.94, 0.8219, 0.7663], ["O", 0.4541, 0.7555, 0.5374], ["O", 0.2394, 0.3782, 0.1065], ["Sc", 0.2935, 0.9638, 0.9065], ["Si", 0.903, 0.7477, 0.0166], ["Sc", 0.3182, 0.7451, 0.7886], ["O", 0.1663, 0.0242, 0.1779], ["O", 0.1235, 0.8662, 0.3555], ["Si", 0.2864, 0.9494, 0.1831], ["O", 0.2432, 0.2816, 0.3016], ["Si", 0.0956, 0.0755, 0.072], ["O", 0.7219, 0.047, 0.1322], ["Si", 0.6878, 0.4299, 0.8065], ["O", 0.4278, 0.835, 0.9034], ["O", 0.78, 0.4346, 0.9048], ["Si", 0.2263, 0.2714, 0.4361], ["O", 0.7282, 0.2952, 0.4897], ["O", 0.327, 0.3252, 0.5122], ["O", 0.8438, 0.2561, 0.3119], ["O", 0.2765, 0.9127, 0.7434], ["O", 0.5198, 0.7915, 0.1065], ["O", 0.2749, 0.9365, 0.5073], ["Si", 0.0052, 0.3292, 0.5693], ["O", 0.6258, 0.4517, 0.3233], ["O", 0.5583, 0.7565, 0.7224], ["O", 0.8867, 0.6186, 0.9754], ["O", 0.0244, 0.7647, 0.0797], ["O", 0.8037, 0.8015, 0.0948], ["Si", 0.5053, 0.0837, 0.5956], ["Si", 0.4356, 0.4464, 0.8279], ["Si", 0.6535, 0.2829, 0.6026], ["O", 0.3697, 0.3842, 0.725], ["Si", 0.7828, 0.788, 0.2334], ["O", 0.8966, 0.5241, 0.3695], ["O", 0.364, 0.4308, 0.9398], ["O", 0.2773, 0.7205, 0.424], ["O", 0.6716, 0.5595, 0.7567], ["Si", 0.1997, 0.828, 0.457], ["O", 0.6257, 0.9205, 0.9632], ["Si", 0.5011, 0.493, 0.2952], ["Si", 0.323, 0.3164, 0.1946], ["Si", 0.4072, 0.305, 0.6202], ["O", 0.8595, 0.2355, 0.064], ["O", 0.3399, 0.9878, 0.3028], ["O", 0.4133, 0.1698, 0.6551], ["O", 0.9079, 0.7657, 0.2807], ["O", 0.42, 0.3925, 0.2514], ["Si", 0.543, 0.8147, 0.9739], ["Sc", 0.0239, 0.8743, 0.2281], ["O", 0.1577, 0.1384, 0.7415], ["Si", 0.2312, 0.4244, 0.977], ["O", 0.8226, 0.8151, 0.6968], ["Si", 0.8304, 0.9623, 0.3867], ["O", 0.9774, 0.4102, 0.9982], ["O", 0.4413, 0.5631, 0.4033], ["O", 0.3609, 0.1183, 0.9147], ["O", 0.9304, 0.0046, 0.3017], ["Si", 0.928, 0.5602, 0.4953], ["O", 0.6698, 0.81, 0.5374], ["O", 0.1727, 0.3324, 0.8879], ["O", 0.9267, 0.4413, 0.5677], ["Si", 0.5521, 0.8232, 0.6037], ["Si", 0.413, 0.6963, 0.4198], ["O", 0.5599, 0.1248, 0.0131], ["O", 0.3838, 0.2106, 0.1304], ["Sc", 0.1574, 0.9886, 0.667], ["O", 0.5338, 0.3468, 0.5859], ["O", 0.373, 0.9954, 0.0843], ["O", 0.1834, 0.5508, 0.9831], ["O", 0.6792, 0.6988, 0.2428], ["Si", 0.1043, 0.2494, 0.8004], ["Sc", 0.9328, 0.0274, 0.9032], ["Si", 0.5785, 0.6486, 0.8018], ["Sc", 0.8519, 0.1236, 0.1856], ["Si", 0.5452, 0.7115, 0.2125], ["Si", 0.3279, 0.0379, 0.428], ["O", 0.8713, 0.8826, 0.4916], ["O", 0.6056, 0.699, 0.9254], ["O", 0.0151, 0.713, 0.7338], ["O", 0.9076, 0.8309, 0.9021], ["Si", 0.6727, 0.0424, 0.0054], ["O", 0.4984, 0.5851, 0.1909], ["O", 0.0017, 0.9451, 0.7504], ["Si", 0.8591, 0.4859, 0.0067], ["O", 0.8387, 0.6579, 0.5391], ["O", 0.9669, 0.0206, 0.0805], ["O", 0.4545, 0.0742, 0.4666], ["O", 0.5195, 0.9532, 0.6355], ["O", 0.7374, 0.8964, 0.3087], ["Sc", 0.1821, 0.7067, 0.0441], ["O", 0.1101, 0.3283, 0.4791], ["O", 0.2164, 0.7861, 0.9098], ["O", 0.4514, 0.5856, 0.8027], ["O", 0.7205, 0.3386, 0.7091], ["Si", 0.4245, 0.1215, 0.0337], ["O", 0.2491, 0.8221, 0.1567], ["O", 0.136, 0.0253, 0.9528], ["Si", 0.8244, 0.2103, 0.4403], ["O", 0.9305, 0.2191, 0.5288], ["O", 0.2325, 0.1339, 0.4569], ["O", 0.9927, 0.2082, 0.8822], ["O", 0.2247, 0.6497, 0.6856], ["O", 0.6256, 0.1475, 0.6146], ["O", 0.8044, 0.4766, 0.1288], ["O", 0.0786, 0.2121, 0.0829]]}, "structure_after_r2scan": {"lattice_angstrom": [[11.866, 0.249, 0.018], [0.249, 11.596, -0.575], [0.018, -0.575, 12.017]], "sites_fractional": [["O", 0.4671, 0.7604, 0.2881], ["O", 0.7868, 0.083, 0.4413], ["O", 0.0629, 0.5986, 0.5184], ["O", 0.5618, 0.3998, 0.8639], ["Si", 0.1165, 0.6788, 0.6202], ["Si", 0.8074, 0.7882, 0.5529], ["Sc", 0.8077, 0.4178, 0.257], ["Si", 0.9761, 0.2854, 0.0305], ["O", 0.7591, 0.0682, 0.9415], ["O", 0.0348, 0.3263, 0.7208], ["O", 0.1291, 0.8064, 0.568], ["Si", 0.9432, 0.8236, 0.7585], ["O", 0.4592, 0.7771, 0.5081], ["O", 0.2437, 0.3888, 0.1167], ["Sc", 0.2973, 0.9635, 0.9006], ["Si", 0.9027, 0.7594, 0.0014], ["Sc", 0.3324, 0.74, 0.7697], ["O", 0.1582, 0.0296, 0.1792], ["O", 0.1099, 0.8511, 0.3587], ["Si", 0.2767, 0.9479, 0.1808], ["O", 0.2379, 0.3259, 0.3219], ["Si", 0.0961, 0.0795, 0.0722], ["O", 0.7184, 0.0706, 0.1568], ["Si", 0.6867, 0.4212, 0.8151], ["O", 0.4417, 0.8485, 0.883], ["O", 0.7785, 0.4365, 0.911], ["Si", 0.2312, 0.2888, 0.4473], ["O", 0.7264, 0.2949, 0.5073], ["O", 0.3339, 0.335, 0.5253], ["O", 0.8535, 0.2531, 0.3295], ["O", 0.2758, 0.906, 0.7376], ["O", 0.4948, 0.7551, 0.0715], ["O", 0.2551, 0.9461, 0.5022], ["Si", 0.0048, 0.3335, 0.5896], ["O", 0.6461, 0.436, 0.2973], ["O", 0.5395, 0.7272, 0.6925], ["O", 0.8861, 0.6254, 0.9616], ["O", 0.0254, 0.778, 0.0579], ["O", 0.8074, 0.8214, 0.0854], ["Si", 0.5013, 0.0745, 0.5992], ["Si", 0.4359, 0.4519, 0.8449], ["Si", 0.6522, 0.2708, 0.6125], ["O", 0.3668, 0.3905, 0.7416], ["Si", 0.7788, 0.7889, 0.2137], ["O", 0.9127, 0.4943, 0.366], ["O", 0.3626, 0.4405, 0.9531], ["O", 0.2843, 0.7191, 0.4086], ["O", 0.6686, 0.5392, 0.7499], ["Si", 0.1962, 0.8236, 0.4508], ["O", 0.6159, 0.9223, 0.0079], ["Si", 0.5209, 0.4834, 0.2772], ["Si", 0.3156, 0.3273, 0.21], ["Si", 0.4077, 0.3092, 0.6321], ["O", 0.8693, 0.2699, 0.1091], ["O", 0.3324, 0.9751, 0.3017], ["O", 0.4107, 0.1724, 0.6578], ["O", 0.902, 0.7501, 0.2558], ["O", 0.4315, 0.3843, 0.2485], ["Si", 0.5415, 0.8167, 0.9659], ["Sc", 0.0249, 0.8541, 0.2253], ["O", 0.148, 0.1364, 0.7483], ["Si", 0.2317, 0.4239, 0.9893], ["O", 0.8304, 0.8214, 0.6851], ["Si", 0.8302, 0.9586, 0.382], ["O", 0.9767, 0.4187, 0.0045], ["O", 0.4671, 0.569, 0.3852], ["O", 0.3586, 0.1184, 0.933], ["O", 0.9268, 0.9922, 0.2943], ["Si", 0.937, 0.5481, 0.4892], ["O", 0.6728, 0.8063, 0.5394], ["O", 0.1728, 0.3263, 0.9009], ["O", 0.9285, 0.4503, 0.5788], ["Si", 0.5515, 0.8181, 0.5976], ["Si", 0.421, 0.7021, 0.3954], ["O", 0.5452, 0.1318, 0.047], ["O", 0.3517, 0.1975, 0.1566], ["Sc", 0.1517, 0.9806, 0.6712], ["O", 0.535, 0.3455, 0.6077], ["O", 0.3648, 0.9849, 0.0858], ["O", 0.1707, 0.5484, 0.9917], ["O", 0.6722, 0.7083, 0.201], ["Si", 0.0921, 0.2509, 0.8149], ["Sc", 0.9163, 0.035, 0.9072], ["Si", 0.5791, 0.6433, 0.7872], ["Sc", 0.8597, 0.1268, 0.1978], ["Si", 0.5388, 0.6982, 0.1812], ["Si", 0.3234, 0.0336, 0.4272], ["O", 0.869, 0.8783, 0.4805], ["O", 0.6247, 0.7182, 0.8951], ["O", 0.0257, 0.713, 0.7228], ["O", 0.9025, 0.8354, 0.8909], ["Si", 0.6621, 0.0508, 0.0359], ["O", 0.513, 0.5626, 0.1714], ["O", 0.9994, 0.9487, 0.755], ["Si", 0.8592, 0.5008, 0.0062], ["O", 0.8466, 0.6557, 0.5232], ["O", 0.9636, 0.0402, 0.0717], ["O", 0.4502, 0.0489, 0.4735], ["O", 0.5186, 0.9499, 0.6494], ["O", 0.7343, 0.895, 0.3056], ["Sc", 0.1841, 0.7124, 0.0247], ["O", 0.1163, 0.333, 0.5111], ["O", 0.2395, 0.7788, 0.8996], ["O", 0.4544, 0.589, 0.8162], ["O", 0.72, 0.3118, 0.7259], ["Si", 0.411, 0.1165, 0.0542], ["O", 0.2335, 0.8194, 0.1558], ["O", 0.1407, 0.0195, 0.9556], ["Si", 0.8295, 0.2144, 0.452], ["O", 0.9355, 0.2219, 0.5383], ["O", 0.2432, 0.1485, 0.4398], ["O", 0.9844, 0.2108, 0.8999], ["O", 0.2364, 0.643, 0.6668], ["O", 0.6218, 0.1348, 0.6072], ["O", 0.8089, 0.5113, 0.1283], ["O", 0.0839, 0.2212, 0.0897]]}, "run_times": ["r²SCAN and HSE06 on the channel's crystal in our DFT code (8 atoms): 26 s on 16 vCPUs (Intel Xeon).", "melt, quench and vibrations of the glass with PET-MAD, 6 runs (116 atoms): 1,742 to 3,213 s each on 4 vCPUs (AMD EPYC, Intel Xeon).", "r²SCAN relaxation of the glass in our DFT code, 6 runs (116 atoms): 104 to 599 s each on 16 vCPUs (AMD EPYC, Intel Xeon).", "levels of the glass in our DFT code, once with HSE06 and twice with dielectric-dependent PBE0, 6 runs (116 atoms): 260 to 508 s each on 16 vCPUs (AMD EPYC, Intel Xeon).", "melt and quench of the insulator on the channel with PET-MAD, 10 runs (220 atoms): 577 to 1,751 s each on 16 vCPUs (AMD EPYC, Intel Xeon).", "r²SCAN relaxation of the stack in our DFT code, 10 runs (220 atoms): 93 to 541 s each on 16 vCPUs (AMD EPYC, Intel Xeon)."]}